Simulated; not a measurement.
{"title": "On amorphous AlOF, one Al atom takes 2 OCH₃ in exchange for the surface's halide", "sort": "ligand exchange", "process": "A model of a step in thermal atomic layer etching. Materials and reagents are varied systematically, so this pair needn't be a known or workable etch.", "surface": "amorphous AlOF. The reacting atom is one of the top Al atoms, chosen for its bonds to F. As prepared it has 4 F and 2 O as neighbours, of which 1 F is terminal. But the starting surface here is a rebuilt form that a search found, 0.21 eV below the prepared one in r²SCAN+rVV10, in which the Al atom has 4 F and 2 O as neighbours. An O and an F have also traded sites about 5 Å from that atom, which gives 0.05 eV of that gain.", "notation": "Each energy is that of its equation's right side less the left, so it's negative where energy is released. What isn't in square brackets is a gas.", "series": [{"series": "On fluorides and fluorinated surfaces, a metal atom takes 2 OCH₃ in exchange for the surface's halide", "what_changes": "the surface", "here": "amorphous AlOF"}, {"series": "On amorphous AlOF, one Al atom takes 2 of an anionic ligand in exchange for the surface's halide", "what_changes": "the ligand", "here": "OCH₃"}, {"series": "On amorphous AlOF, one Al atom takes one OCH₃ after another", "what_changes": "their number", "here": 2}], "method": {"slab": "The slab is the lowest of 16 melts that were quenched within about 25 ps by the learned potential PET-MAD with D3(BJ). Both its sides were relaxed in r²SCAN+rVV10 before its lowest atoms were held. For this record DFT relaxed all but the 50 held atoms of the slab's 108 (Al₃₆O₃₆F₃₆), in a periodic cell of 11.80 by 11.80 Å at 90° (1.39 nm²) that is 30 Å high.", "dft": "Plane-wave PAW DFT in our DFT code, with a cutoff of 570 eV (around which the plane waves fade out), the Γ point alone, Gaussian smearing of 0.02 eV and a dipole correction. Each gas is one molecule in a box, at the same cutoff. Structures were converged on r²SCAN+rVV10's own forces, to 0.03 eV/Å unless a doubt says otherwise, by our optimiser, in which a learned potential only chooses the next point. Each energy is then a single point with a search for lower electronic states, magnetic ones included. The values in HSE06-D3(BJ), rev-vdW-DF2, RPBE and ωB97M-V are such single points on r²SCAN+rVV10's structures, and not those methods' own minima or saddles. RPBE has no dispersion term, so can put a state that dispersion binds, as it does a large adsorbed molecule, far too high.", "search": "Each changed surface was searched with the potential PET-MAD-S 1.6, learned from r²SCAN without spin, with D3(BJ) added, in 432 to 672 relaxations from random starts, short hot dynamics, ligands placed anew and hops of anions. Only forms in which every ligand is whole and bonded to the reacting atom, and no other metal atom has moved by over 1.6 Å, were counted. Those counts include a deeper search, from new starts and with more moves of anions, for the starting surface, the surface with 1 OCH₃ on its Al atom and 1 F fewer, the surface with 2 OCH₃ on its Al atom and 2 F fewer and the surface without its Al atom and 3 F. The prepared surface stays the start unless DFT puts another form over 0.1 eV lower. A further search began from a form of the state before that DFT had relaxed. The vacancy was also searched without the limit on moves. More starts were then made from these states' forms and their relatives' (with other ligands, or more or fewer, on this slab or a like one), and most were first relaxed and ranked with a second learned potential. Such a start led DFT to the given form of [the starting surface], [the surface with 1 OCH₃ on its Al atom and 1 F fewer], [the surface without its Al atom and 3 F] and [the surface without its Al atom and 3 F, with its other metal atoms free to change sites]. This record's counts and times leave out that ranking, and the starts that weren't kept. Molecules' shapes and spins were searched with the learned potential OrbMol-v2. DFT relaxed the lowest one or few of each, and its own lowest is given. A lower form may exist."}, "known_errors": ["This sort missed our check against the temperatures at which chlorosilanes and TiCl₄ begin to etch fluoride powders, which tests only an order. Over 17 cases, the energy of an atom's whole removal from one flat face in r²SCAN+rVV10 put 28 of 38 like pairs (74%) in the measured order, where the mark was 75% and chance gives 50%. Those cases rest on seven slabs, and no other ligand or sort of surface was tested.", "A search with twice the effort and another seed led DFT to a form of one of the changed surfaces over 0.1 eV lower in 11 of 46 repeated cases (by up to 1.33 eV). Those repeats were made without any deeper search. On halides, slabs with 1.5 to 2.1 times the atoms changed 12 cases' energies by 0.076 eV on average (2.1% of their mean size), and by at most 0.22. VASP, on the same structures and where it found the same total moments, changed 26 cases' energies by 0.035 eV on average (1.3% of their mean size), and by at most 0.18. A finer k-mesh changed 24 cases' energies by 0.007 eV on average (0.2% of their mean size), and by at most 0.08.", "With two or more ligands on the atom, one search alone can miss a far lower form. ", "Molecules and crystals passed our check of the changes between like cases, against measured or tabulated enthalpies, which include the vibrations that these energies lack. r²SCAN+rVV10's mean errors, with their shares of the enthalpies' mean size, were 0.17 eV (5%) for 19 sublimations of halides, 0.10 eV (9%) for 13 gaseous dimers and adducts, 0.31 eV (33%) for 9 gas reactions that each exchange two to four F for Cl (half of it from InF₃ alone) and 0.33 eV (35%) for 4 reactions that form gaseous acetylacetonates. In the first two groups its values mostly lie above the enthalpies. On r²SCAN+rVV10's structures the four shares were 4, 8, 50 and 52% in HSE06-D3(BJ); 11, 10, 39 and 46% in rev-vdW-DF2; 43, 42, 41 and 53% in RPBE; 4, 5, 35 and 24% in ωB97M-V.", "Energies are electronic ones, extrapolated to no smearing, with no zero-point, thermal or entropy terms and no spin–orbit coupling. They hold for this slab and coverage, and the slab's size wasn't varied for this case.", "These are differences between minima. No barrier was calculated, nor any decomposition of the ligands, and each gas is the one written molecule, though some would condense or form larger ones."], "doubts": ["An amorphous surface has many unlike sites, and this is one site of one small model."], "values": [{"quantity": "energy to take up the last ligand from its acid", "definition": "[the surface with 1 OCH₃ on its Al atom and 1 F fewer] + CH₃OH → [the surface with 2 OCH₃ on its Al atom and 2 F fewer] + HF", "eV": {"r²SCAN+rVV10": 0.24, "HSE06-D3(BJ)": 0.18, "rev-vdW-DF2": 0.04, "RPBE": 0.16, "ωB97M-V": 0.17}, "agreement": "The 4 methods with dispersion agree on the sign, and span 0.20 eV, or 83% of r²SCAN+rVV10's value. RPBE, without dispersion, has the same sign as r²SCAN+rVV10."}, {"quantity": "energy for the atom to leave with its ligands", "definition": "[the surface with 2 OCH₃ on its Al atom and 2 F fewer] → [the surface without its Al atom and 3 F] + AlF(OCH₃)₂", "eV": {"r²SCAN+rVV10": 6.27, "HSE06-D3(BJ)": 6.02, "rev-vdW-DF2": 5.46, "RPBE": 3.4, "ωB97M-V": 6.19}, "agreement": "The 4 methods with dispersion agree on the sign, and span 0.81 eV, or 13% of r²SCAN+rVV10's value. RPBE, without dispersion, has the same sign as r²SCAN+rVV10."}, {"quantity": "energy for the atom to leave as its plain halide", "definition": "[the starting surface] → [the surface without its Al atom and 3 F] + AlF₃", "eV": {"r²SCAN+rVV10": 5.57, "HSE06-D3(BJ)": 5.24, "rev-vdW-DF2": 4.59, "RPBE": 2.79, "ωB97M-V": 5.41}, "agreement": "The 4 methods with dispersion agree on the sign, and span 0.98 eV, or 18% of r²SCAN+rVV10's value. RPBE, without dispersion, has the same sign as r²SCAN+rVV10."}, {"quantity": "energy of the whole removal from this site", "definition": "[the starting surface] + 2 CH₃OH → [the surface without its Al atom and 3 F] + AlF(OCH₃)₂ + 2 HF", "eV": {"r²SCAN+rVV10": 6.57, "HSE06-D3(BJ)": 6.19, "rev-vdW-DF2": 5.55, "RPBE": 3.87, "ωB97M-V": 6.38}, "agreement": "The 4 methods with dispersion agree on the sign, and span 1.02 eV, or 16% of r²SCAN+rVV10's value. RPBE, without dispersion, has the same sign as r²SCAN+rVV10."}, {"quantity": "energy of the vacancy's healing", "definition": "[the surface without its Al atom and 3 F] → [the surface without its Al atom and 3 F, with its other metal atoms free to change sites]", "eV": {"HSE06-D3(BJ)": -0.72, "rev-vdW-DF2": -0.57, "RPBE": -0.14, "ωB97M-V": -0.73}}, {"quantity": "dimerisation energy of the product", "definition": "2 AlF(OCH₃)₂ → (AlF(OCH₃)₂)₂", "eV": {"r²SCAN+rVV10": -3.08, "HSE06-D3(BJ)": -2.96, "rev-vdW-DF2": -2.76, "RPBE": -2.26, "ωB97M-V": -2.99}, "agreement": "The 4 methods with dispersion agree on the sign, and span 0.32 eV, or 10% of r²SCAN+rVV10's value. RPBE, without dispersion, has the same sign as r²SCAN+rVV10."}, {"quantity": "energy to take up the last ligand from another reagent", "definition": "[the surface with 1 OCH₃ on its Al atom and 1 F fewer] + Si(CH₃)₃(OCH₃) → [the surface with 2 OCH₃ on its Al atom and 2 F fewer] + SiF(CH₃)₃", "eV": {"r²SCAN+rVV10": -0.3, "HSE06-D3(BJ)": -0.33, "rev-vdW-DF2": -0.46, "RPBE": -0.46, "ωB97M-V": -0.34}, "agreement": "The 4 methods with dispersion agree on the sign, and span 0.16 eV, or 53% of r²SCAN+rVV10's value. RPBE, without dispersion, has the same sign as r²SCAN+rVV10."}, {"quantity": "energy of the whole removal from this site by that reagent", "definition": "[the starting surface] + 2 Si(CH₃)₃(OCH₃) → [the surface without its Al atom and 3 F] + AlF(OCH₃)₂ + 2 SiF(CH₃)₃", "eV": {"r²SCAN+rVV10": 5.48, "HSE06-D3(BJ)": 5.17, "rev-vdW-DF2": 4.54, "RPBE": 2.64, "ωB97M-V": 5.35}, "agreement": "The 4 methods with dispersion agree on the sign, and span 0.94 eV, or 17% of r²SCAN+rVV10's value. RPBE, without dispersion, has the same sign as r²SCAN+rVV10."}], "notes": ["With 2 OCH₃, 1 of the surface's own O has changed site. That state's energy includes this, on which the methods can differ much.", "Around the vacancy, 1 of the surface's own O has changed site. That state's energy includes this, on which the methods can differ much.", "The energies of leaving and removal are to the vacancy at the atom's own site. Adding the energy of healing gives them once its neighbours have moved."], "states": {"about": "All of these are r²SCAN+rVV10's, unless a key names another method. An atom's number is its place in the cell, and a bonded neighbour is any atom within about 1.3 times the sum of the covalent radii. A slab's gap and edges are those of the whole thin slab at its k-points, surface states and underside included, so they aren't the material's own. Where a molecule has no bound empty level, its LUMO is a state of its box. The dipole is the whole cell's, and is positive where its positive end is on top. Numbers differ from state to state. Positions are those of the reacting atom, its ligands and their bonded neighbours, or of the atoms around a vacancy, with the vacuum along +z.", "each": [{"state": "the starting surface", "formula": "Al₃₆O₃₆F₃₆", "other_starts_relaxed_by_dft_lie_higher_by_eV": [0.05, 0.17, 0.21], "bonded_neighbours_Å": {"Al1": "F51 1.67, F59 1.93, F38 1.97, F57 2.10, O92 1.83, O83 1.92"}, "bonds_that_tie_it_to_the_surface_Å": {"Al1": [1.83, 1.92, 1.93, 1.97, 2.1]}, "bader_charges_e": {"Al1": 2.63}, "gap_eV": {"r²SCAN+rVV10": 4.72, "HSE06-D3(BJ)": 5.81}, "band_edges_from_the_vacuum_eV": {"r²SCAN+rVV10": {"highest_filled": -8.17, "lowest_empty": -3.46}, "HSE06-D3(BJ)": {"highest_filled": -9.03, "lowest_empty": -3.23}}, "dipole_e_Å": -0.18, "positions_Å": "Al1 8.30 4.44 13.32; F38 10.25 4.76 13.24; F51 8.59 3.05 14.20; F57 8.59 6.01 14.68; F59 6.50 4.71 13.95; O83 7.48 3.70 11.75; O92 8.21 5.95 12.31"}, {"state": "the surface with 1 OCH₃ on its Al atom and 1 F fewer", "formula": "Al₃₆CH₃O₃₇F₃₅", "other_starts_relaxed_by_dft_lie_higher_by_eV": [0.08, 0.08, 0.16, 0.16, 0.21, 0.24, 0.37], "bonded_neighbours_Å": {"Al1": "F51 1.68, F58 1.97, F38 1.98, O91 1.84, O82 1.96, O108 1.97"}, "bonds_that_tie_it_to_the_surface_Å": {"Al1": [1.84, 1.96, 1.97, 1.98]}, "ligands'_bonds_to_metal_atoms_Å": ["OCH₃: O108–Al1 1.97, O108–Al3 1.78"], "rise_from_its_starting_place_Å": 0.06, "bader_charges_e": {"Al1": 2.62, "O108": -1.45, "sum over the ligands": -0.84}, "gap_eV": {"r²SCAN+rVV10": 4.71, "HSE06-D3(BJ)": 5.8}, "dipole_e_Å": 0.18}, {"state": "the surface with 2 OCH₃ on its Al atom and 2 F fewer", "formula": "Al₃₆C₂H₆O₃₈F₃₄", "other_starts_relaxed_by_dft_lie_higher_by_eV": [0.07, 0.09, 0.17, 0.25, 0.31, 0.39], "bonded_neighbours_Å": {"Al1": "O90 1.82, O81 1.83, O107 1.86, O112 1.89, F38 1.94"}, "bonds_that_tie_it_to_the_surface_Å": {"Al1": [1.82, 1.83, 1.94]}, "ligands'_bonds_to_metal_atoms_Å": ["OCH₃: O107–Al1 1.86, O107–Al30 1.87", "OCH₃: O112–Al1 1.89, O112–Al21 1.81"], "rise_from_its_starting_place_Å": -0.13, "bader_charges_e": {"Al1": 2.61, "O107": -1.44, "O112": -1.46, "sum over the ligands": -1.71}, "gap_eV": {"r²SCAN+rVV10": 4.65, "HSE06-D3(BJ)": 5.76}, "band_edges_from_the_vacuum_eV": {"r²SCAN+rVV10": {"highest_filled": -7.76, "lowest_empty": -3.11}, "HSE06-D3(BJ)": {"highest_filled": -8.61, "lowest_empty": -2.84}}, "dipole_e_Å": 0.12, "positions_Å": "Al1 8.27 4.31 13.20; Al21 5.45 5.81 13.46; Al30 7.76 1.08 14.10; F38 10.19 4.66 13.24; O81 7.52 3.66 11.67; O90 8.19 5.92 12.36; O107 8.62 2.74 14.13; C108 9.62 2.78 15.19; H109 9.34 2.07 15.97; H110 10.61 2.53 14.79; H111 9.66 3.78 15.63; O112 6.61 4.56 14.05; C113 6.40 4.23 15.46; H114 7.17 4.71 16.06; H115 5.42 4.60 15.77; H116 6.42 3.15 15.59"}, {"state": "CH₃OH", "formula": "CH₄O", "bonded_neighbours_Å": {"H1": "O2 0.96"}, "bader_charges_e": {"H1": 0.56, "O2": -1.11}}, {"state": "HF", "formula": "HF", "bonded_neighbours_Å": {"H1": "F2 0.92"}, "bader_charges_e": {"H1": 0.72, "F2": -0.72}}, {"state": "the surface without its Al atom and 3 F", "formula": "Al₃₅O₃₆F₃₃", "other_starts_relaxed_by_dft_lie_higher_by_eV": [0.07, 0.2, 0.29, 0.48], "bonded_neighbours_Å": {"F53": "Al2 1.87, Al7 2.02, Al22 2.11", "F55": "Al20 1.65", "O79": "Al6 1.68, Al22 1.73", "F37": "Al30 1.81, Al2 2.04", "Al22": "O79 1.73, O78 1.76, O81 1.82, O70 1.88, F53 2.11", "Al2": "O77 1.79, O100 1.83, O98 1.85, F53 1.87, F37 2.04", "Al30": "O94 1.76, O83 1.76, F37 1.81, F41 1.97, F54 2.11", "Al7": "O77 1.74, O97 1.76, O70 1.77, O83 1.82, F53 2.02"}, "gap_eV": {"r²SCAN+rVV10": 4.29, "HSE06-D3(BJ)": 5.41}, "dipole_e_Å": -0.19, "positions_Å": "Al2 20.20 7.27 13.61; Al7 21.09 7.03 10.95; Al22 18.78 5.18 10.91; Al30 23.31 5.81 12.74; F37 21.96 6.26 13.87; F53 20.14 5.91 12.34; F55 18.23 4.63 14.16; O79 19.24 3.65 11.57"}, {"state": "AlF(OCH₃)₂", "formula": "AlC₂H₆O₂F", "other_starts_relaxed_by_dft_lie_higher_by_eV": [0.05], "bonded_neighbours_Å": {"Al1": "F2 1.64, O3 1.67, O8 1.67"}, "bader_charges_e": {"Al1": 2.56, "F2": -0.88, "O3": -1.43, "O8": -1.43}, "homo_lumo_gap_eV": {"r²SCAN+rVV10": 5.82, "HSE06-D3(BJ)": 6.63}, "positions_Å": "Al1 7.56 8.55 7.93; F2 6.90 8.56 6.43; O3 7.73 7.08 8.72; C4 8.24 6.74 9.99; H5 8.55 7.62 10.57; H6 7.48 6.20 10.55; H7 9.11 6.09 9.87; O8 8.06 9.97 8.66; C9 8.05 11.33 8.26; H10 7.45 11.91 8.96; H11 9.07 11.72 8.28; H12 7.64 11.46 7.26"}, {"state": "AlF₃", "formula": "AlF₃", "bonded_neighbours_Å": {"Al1": "F4 1.63, F3 1.63, F2 1.63"}, "bader_charges_e": {"Al1": 2.6, "F4": -0.87}}, {"state": "the surface without its Al atom and 3 F, with its other metal atoms free to change sites", "formula": "Al₃₅O₃₆F₃₃", "other_starts_relaxed_by_dft_lie_higher_by_eV": [0.17, 0.2, 0.35, 0.63, 0.95, 1.04], "bonded_neighbours_Å": {"Al34": "F50 1.65, O79 1.75, O88 1.78, O98 1.83", "F50": "Al34 1.65", "O88": "Al34 1.78, Al7 1.92, Al2 2.00, Al22 2.03", "O79": "Al34 1.75, Al6 1.76, Al22 1.91", "Al2": "O77 1.76, O98 1.86, O88 2.00, F54 1.80, F37 1.88", "F37": "Al30 1.85, Al2 1.88", "Al20": "F40 1.66, O81 1.78, O86 1.79, O98 1.84", "Al30": "O83 1.74, O94 1.74, F37 1.85, F41 1.93, F55 2.10"}, "gap_eV": {"r²SCAN+rVV10": 4.68, "HSE06-D3(BJ)": 5.76}, "dipole_e_Å": -0.18}, {"state": "(AlF(OCH₃)₂)₂", "formula": "Al₂C₄H₁₂O₄F₂", "other_starts_relaxed_by_dft_lie_higher_by_eV": [0.07], "bonded_neighbours_Å": {"Al1": "F2 1.65, O3 1.68, O8 1.81, O15 1.82", "Al13": "F14 1.65, O20 1.68, O15 1.81, O8 1.82"}, "bader_charges_e": {"Al1": 2.59, "Al13": 2.59, "F14": -0.88, "O20": -1.43}}, {"state": "Si(CH₃)₃(OCH₃)", "formula": "SiC₄H₁₂O", "bonded_neighbours_Å": {"Si1": "O14 1.65, C6 1.86, C10 1.87, C2 1.87"}, "bader_charges_e": {"Si1": 3.05, "C10": -0.73, "O14": -1.42}}, {"state": "SiF(CH₃)₃", "formula": "SiC₃H₉F", "bonded_neighbours_Å": {"Si1": "F2 1.61, C11 1.86, C3 1.86, C7 1.86"}, "bader_charges_e": {"Si1": 3.06, "F2": -0.88, "C11": -0.75}}]}, "run_times": ["r²SCAN+rVV10 relaxation in our DFT code, with the learned potential PET-MAD choosing the steps, 31 runs (104 to 116 atoms): 40 to 334 s each on 16 vCPUs (AMD EPYC, AMD EPYC 9755, Intel Xeon, Intel Xeon 6975P-C).", "r²SCAN+rVV10 single point in our DFT code, with a search for lower electronic states, 31 runs (104 to 116 atoms): 45 to 381 s each on 16 vCPUs (AMD EPYC, AMD EPYC 9755, Intel Xeon).", "search for low forms with the learned potential PET-MAD and D3(BJ), 12 runs (104 to 116 atoms): 757 to 4,035 s each on 16 vCPUs (AMD EPYC, Intel Xeon).", "search for low forms with the learned potential PET-MAD and D3(BJ) (108 atoms): 3,454 s on 32 vCPUs (AMD EPYC).", "rev-vdW-DF2 single point in our DFT code, with a search for lower electronic states, 5 runs (104 to 116 atoms): 73 to 78 s each on 16 vCPUs (AMD EPYC 9755, Intel Xeon).", "RPBE single point in our DFT code, with a search for lower electronic states, 5 runs (104 to 116 atoms): 40 to 61 s each on 16 vCPUs (AMD EPYC 9755, Intel Xeon).", "HSE06-D3(BJ) single point in our DFT code, with a search for lower electronic states, 5 runs (104 to 116 atoms): 12 to 21 s each on one H100.", "ωB97M-V single point in our DFT code, with a search for lower electronic states, 5 runs (104 to 116 atoms): 28 to 35 s each on one H100.", "search for a molecule's low forms with the learned potential OrbMol-v2, 7 runs (2 to 23 atoms): 9 to 156 s each on 8 vCPUs (AMD EPYC, Intel Xeon).", "r²SCAN+rVV10 relaxation of a molecule in our DFT code, with the learned potential OrbMol-v2 choosing the steps, 9 runs (2 to 24 atoms): 12 to 72 s each on 16 vCPUs (AMD EPYC).", "r²SCAN+rVV10 single point of a molecule in our DFT code, with a search for lower electronic states, 7 runs (2 to 18 atoms): 29 to 86 s each on 8 vCPUs (AMD EPYC).", "rev-vdW-DF2 single point of a molecule in our DFT code, with a search for lower electronic states, 6 runs (2 to 18 atoms): 18 to 58 s each on 8 vCPUs (AMD EPYC).", "RPBE single point of a molecule in our DFT code, with a search for lower electronic states, 6 runs (2 to 18 atoms): 9 to 18 s each on 8 vCPUs (AMD EPYC).", "HSE06-D3(BJ) single point of a molecule in our DFT code, with a search for lower electronic states, 4 runs (2 to 14 atoms): 19 to 38 s each on 8 vCPUs (AMD EPYC).", "ωB97M-V single point of a molecule in our DFT code, with a search for lower electronic states, 3 runs (2 to 6 atoms): 63 to 80 s each on 8 vCPUs (AMD EPYC).", "HSE06-D3(BJ) single point of a molecule in our DFT code, with a search for lower electronic states, 3 runs (12 to 24 atoms): 10 to 11 s each on one H200.", "ωB97M-V single point of a molecule in our DFT code, with a search for lower electronic states, 4 runs (12 to 24 atoms): 18 to 24 s each on one H200.", "r²SCAN+rVV10 single point of a molecule in our DFT code, with a search for lower electronic states, 2 runs (24 atoms): 41 to 112 s each on 16 vCPUs (AMD EPYC, Intel Xeon).", "rev-vdW-DF2 single point of a molecule in our DFT code, with a search for lower electronic states (24 atoms): 36 s on 16 vCPUs (AMD EPYC).", "RPBE single point of a molecule in our DFT code, with a search for lower electronic states (24 atoms): 25 s on 16 vCPUs (Intel Xeon).", "a run of our DFT code that needed more memory (14 atoms): 55 s on 8 vCPUs (AMD EPYC)."]}